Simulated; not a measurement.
{"formula": "Tl2Au2PuSe4", "space_group": "C2/m", "property": "orbital make-up of the electronic states", "method": {"name": "r²SCAN+rVV10, with Löwdin's projections of the states", "program": "our DFT code", "known_error": "In our tests on 61 crystals, our DFT code and VASP agreed within 0.05 eV on a centre and 1 point on a share nine times in ten, but another choice of orbitals often changes a share by 10 to 60% of itself, and typically moves a centre by 0.1 eV, or by 0.3 for an early metal's d and 0.7 for a metal's p."}, "notes": ["Our DFT code projects the states on free atoms' orbitals, made orthogonal by Löwdin's method, and our own script averages over energy, so counts and shares are approximate.", "A shell's centre is the mean energy of the middle 80% of its filled states, over all its element's atoms, and its marks are the means around their 10% and 90% points. Its count includes its share of the bonds, so a formally empty shell has one too.", "Energies are from the valence-band top, and states are counted down to −12 eV, or −17 for Tl 6s, Tl 6p, Pu 6d and Se 4p. A shell may have gaps between its marks, so its centre is a mean and needn't be a level. Weight in a distant band can pull a mark far out, and the centre too.", "In reality the 5f states of Pu are much changed by spin–orbit coupling and by correlation, which are left out, so their figures are only a rough guide.", "The shares of the highest filled and the lowest empty state are means over any states that are degenerate with them. Those within 0.3 eV can differ, since a flatter band nearby can outweigh that state.", "The rest of the states lies in shells that aren't named, such as most elements' outer s, or in no orbital, as between the atoms. Most metals' empty p shells aren't projected on, so their neighbours' counts and shares take in part of that weight.", "The d shell of Pu is wide enough to take in part of the neighbours' states, so its weight in the filled states can be too high.", "These states are calculated without spin–orbit coupling, which would split Au 5d, Se 4p and Tl 6p, and could mix or swap the make-up of the band edges.", "The remaining notes are on the crystal's structure and ground state.", "A partly filled 5f shell has several states in r²SCAN, and a calculation can end in one that is up to 0.1 eV per atom above the lowest, with another gap and another ranking of the magnetic orders.", "r²SCAN puts the filled 5f levels of plutonium too high and the empty ones too low, so the real gap may be much wider than r²SCAN's.", "With spin–orbit coupling a gap in r²SCAN+rVV10 is usually too narrow, so it needn't be nearer the real one than the gap without.", "r²SCAN+rVV10 can choose the wrong magnetic order, or give one to a crystal that really has none."], "caution": "The crystal's structure or ground state is in some doubt; see the notes after the results.", "values": {"filled_shells": {"Tl 6s": {"electrons_per_atom": 1.9, "centre_eV": -4.81, "lower_mark_eV": -6.5, "upper_mark_eV": -1.5}, "Tl 6p": {"electrons_per_atom": 1.0, "centre_eV": null, "lower_mark_eV": null, "upper_mark_eV": -1.1}, "Au 5d": {"electrons_per_atom": 9.6, "centre_eV": -3.88, "lower_mark_eV": -5.2, "upper_mark_eV": -1.6}, "Pu 6d": {"electrons_per_atom": 2.5, "centre_eV": null, "lower_mark_eV": null, "upper_mark_eV": -1.3}, "Pu 5f": {"electrons_per_atom": 5.2, "centre_eV": -1.46, "lower_mark_eV": -2.4, "upper_mark_eV": -0.6}, "Se 4p": {"electrons_per_atom": 4.4, "centre_eV": -2.78, "lower_mark_eV": -5.5, "upper_mark_eV": -0.7}}, "shares_within_0.3_eV_of_the_valence_band_top_percent": {"Se 4p": 50, "Pu 5f": 21, "Au 5d": 20, "Tl 6s": 2, "Tl 6p": 2, "Pu 6d": 2, "the rest": 2}, "shares_within_0.3_eV_of_the_conduction_band_bottom_percent": {"Pu 5f": 75, "Se 4p": 16, "Au 5d": 4, "Tl 6p": 2, "Pu 6d": 2, "Tl 6s": 1, "the rest": 2}, "shares_of_the_highest_filled_state_percent": {"Se 4p": 55, "Pu 5f": 22, "Au 5d": 22, "the rest": 1}, "shares_of_the_lowest_empty_state_percent": {"Pu 5f": 99}}, "structure": {"cell": {"a": 14.771, "b": 4.149, "c": 7.991, "beta": 109.57}, "sites": [["Tl", "4i", 0.135, 0, 0.5805], ["Au", "4i", 0.3239, 0, 0.0133], ["Pu", "2a", 0, 0, 0], ["Se", "4i", 0.1986, 0, 0.2126], ["Se", "4i", 0.4933, 0, 0.2442]], "relaxed_in": "r²SCAN+rVV10", "starting_structure": "a calculated one from the Alexandria database"}, "ground_state": {"method": "r²SCAN+rVV10", "program": "our DFT code", "energy_above_hull_meV_per_atom": 67, "magnetic_order": "antiferromagnetic"}, "notes_on_the_results": {"notes": ["Part of Tl 6p lies far down, among the s bands, which pull its lower mark down to −13.1 eV, and can pull its centre too, which comes out at −4.50 eV, so neither is given as a value.", "Part of Pu 6d lies far down, among the s bands, which pull its lower mark down to −13.1 eV, and can pull its centre too, which comes out at −4.64 eV, so neither is given as a value.", "The remaining notes are on the crystal's structure and ground state.", "The ground state's moments on plutonium are the spins alone, without the orbital moments that spin–orbit coupling brings. The real moments on plutonium, and their order, may be quite different, or they may vanish."]}, "run_times": {"this_property": ["Our DFT code, r²SCAN+rVV10 single point with density of states (18 atoms, 84 k-points, 392-point k-mesh for the density of states, spin-polarised): 2.8 min on 16 vCPUs (Intel Xeon)."]}}